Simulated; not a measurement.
{"formula": "MgZr2Ni9", "space_group": "P4/mmm", "property": "magnetic ground state among collinear orders", "method": {"name": "r²SCAN", "program": "dft", "known_error": "On metals of V to Ni other than oxides and halides in our tests, it told rightly whether a magnet has a net moment or is an antiferromagnet in 82 of 96, made strong magnets' net moments 14% too large on average, and gave moments to 13 of 22 that have no magnetic order. Its competing phases and elements may have used any of our builds. Put on one zero, their energies agreed within 0.13 meV per atom in nine of ten, but about one magnetic run in fifty ended in another state."}, "notes": ["The moments are spins alone, and a site's is that within a sphere whose radius is about 0.4 of its atom's shortest bond.", "A label such as Ni1 counts that element's sites, in the structure's order.", "Moments that are too large can reverse the polarisation's sign, as they do in iron.", "In our tests r²SCAN made most magnetic metals' net moments too large, a few by over half. A weak moment can be several times too large, and even a large one may not be real."], "caution": "Some of these results are doubtful; see the notes after them.", "values": {"magnetic_order": "ferromagnetic", "kind_of_order_is_decided_in_this_method": false, "net_moment_μB_per_formula_unit": 1.19, "magnetisation_T": 0.093, "site_moments_μB": {"Zr": -0.04, "Ni1": 0.55, "Ni4": 0.25}, "spin_polarisation_at_fermi_level_percent": -67, "list_of_orders": [{"order": "parallel spins", "energy_meV_per_magnetic_atom": 0}, {"order": "spins opposed in none of the Ni1–Ni1 pairs at 3.69 Å and all of the Ni4–Ni4 pairs at 7.45 Å", "energy_meV_per_magnetic_atom": 1.6}, {"order": "spins opposed in half of the Ni1–Ni1 pairs at 3.69 Å (0.3 μB on only 1/5 of the Ni)", "energy_meV_per_magnetic_atom": 98}]}, "structure": {"cell": {"a": 3.693, "c": 10.951}, "sites": [["Mg", "1a", 0, 0, 0], ["Zr", "2g", 0, 0, 0.3273], ["Ni", "1c", 0.5, 0.5, 0], ["Ni", "2e", 0, 0.5, 0.5], ["Ni", "2h", 0.5, 0.5, 0.3314], ["Ni", "4i", 0, 0.5, 0.1598]], "relaxed_in": "r²SCAN", "starting_structure": "a calculated one from the Alexandria database"}, "ground_state": {"method": "r²SCAN", "program": "dft", "energy_above_hull_meV_per_atom": 50}, "notes_on_the_results": {"notes": ["By their coarse meshes of k-points, the list's energies can be several meV off.", "The polarisation is averaged over about 0.1 eV, and is negative since it favours the minority spin.", "The magnetic order is undecided, since the lowest states are too close to rank with confidence. One of them has opposed spins and no net moment, and the values are for another.", "This is the lowest state found from 16 collinear starts. The list's distances and energies, per magnetic atom, are from rougher runs with fewer k-points, on the structure relaxed from parallel spins. With the full k-points, and relaxed only where that promised a gain, the best other state lies 3.4 meV per magnetic atom higher. The list leaves out further states, from +109 up. The atoms that count as magnetic here are 1/9 of the Ni."]}}